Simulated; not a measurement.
{"material": "amorphous Ge₁₈As₅Te₄₀S₃₇", "nominal_atomic_percent": {"As": 5.0, "Ge": 18.0, "S": 37.0, "Te": 40.0}, "how_its_cells_were_made": "A learned potential (a NEP) cooled 6 melts of about 100 atoms (starting temperature 1200 K) at 0.7 K/ps, under 0.3 GPa, and another, PET-MAD, annealed them. VASP, in r²SCAN+rVV10 without spin, then relaxed each glass's atoms and volume at 0 K. The melts were cooled under a load, which was chosen to bring six trial glasses near their measured densities. So fast a quench leaves more disorder than a real glass has, and the composition may really crystallise or unmix.", "caution": "Some of these results are doubtful; see the notes after them.", "cell": "Number 2 of 6. One cell's values scatter about the glass's.", "atoms_in_the_cell": {"As": 6, "Ge": 18, "S": 37, "Te": 40}, "structure": {"method": "A learned potential's quench, last relaxed in r²SCAN+rVV10 by our DFT code.", "cubic_cell_side_angstrom": 14.633, "positions_angstrom": {"As": [[0.29, 10.8, 5.48], [8.52, 1.71, 11.48], [10.66, 5.7, 11.21], [12.07, 13.44, 14.44], [3.1, 5.53, 13.35], [2.49, 13.22, 0.16]], "Ge": [[11.52, 4.63, 8.19], [5.42, 1.38, 2.72], [8.13, 2.23, 4.82], [5.87, 7.17, 1.74], [2.3, 6.88, 1.56], [7.91, 12.56, 11.35], [10.56, 1.94, 7.42], [0.29, 8.48, 2.99], [5.85, 5.57, 8.72], [5.0, 2.85, 6.27], [5.34, 12.76, 2.18], [6.0, 4.21, 11.89], [4.42, 0.12, 14.39], [6.59, 10.92, 4.83], [3.8, 10.09, 6.68], [6.96, 8.47, 7.22], [6.4, 4.8, 3.44], [6.49, 11.75, 8.15]], "S": [[6.32, 3.61, 9.74], [12.87, 8.28, 3.69], [7.79, 6.53, 7.85], [3.66, 11.61, 1.3], [4.73, 3.24, 3.95], [7.46, 2.99, 13.08], [3.32, 1.49, 6.7], [4.27, 11.6, 8.24], [1.76, 6.9, 3.7], [1.72, 9.47, 6.83], [4.56, 14.23, 3.72], [12.62, 2.88, 7.31], [4.45, 2.09, 0.86], [10.02, 1.21, 5.34], [7.18, 12.57, 6.19], [4.69, 4.94, 6.83], [6.42, 5.0, 1.21], [2.47, 4.82, 0.78], [7.66, 1.4, 2.79], [3.9, 3.62, 12.5], [7.07, 13.45, 9.44], [0.57, 8.09, 0.79], [12.45, 4.77, 10.2], [4.77, 8.12, 7.01], [5.55, 6.76, 3.93], [8.22, 4.46, 4.64], [7.56, 9.92, 8.82], [4.06, 8.12, 0.91], [4.39, 10.64, 4.59], [6.83, 1.63, 6.55], [1.1, 10.51, 3.39], [6.32, 13.86, 0.54], [7.83, 9.12, 5.25], [9.45, 3.74, 8.14], [7.41, 8.56, 1.1], [7.95, 14.43, 12.63], [7.15, 11.6, 2.81]], "Te": [[12.23, 12.52, 4.73], [11.94, 6.24, 13.46], [13.12, 10.52, 8.41], [4.49, 7.27, 10.33], [0.72, 5.28, 12.07], [14.19, 14.34, 7.07], [9.51, 7.37, 1.95], [2.93, 9.23, 12.44], [0.4, 9.38, 11.35], [11.0, 11.32, 6.9], [1.5, 3.07, 6.43], [1.59, 13.08, 5.8], [10.72, 8.14, 10.15], [9.96, 13.03, 1.3], [6.49, 10.76, 12.59], [10.41, 11.79, 11.57], [11.63, 6.96, 7.08], [11.09, 10.95, 2.69], [4.9, 0.33, 11.81], [3.98, 11.88, 11.97], [12.27, 5.93, 2.33], [1.37, 3.81, 9.13], [14.2, 12.91, 9.43], [13.93, 3.55, 13.66], [10.8, 2.28, 12.65], [14.55, 11.84, 12.48], [2.21, 0.58, 10.91], [10.47, 14.59, 9.09], [1.24, 14.17, 2.3], [1.35, 6.5, 8.5], [9.75, 9.33, 12.54], [12.36, 3.99, 4.3], [13.19, 11.15, 0.3], [11.14, 3.28, 1.88], [0.66, 0.93, 13.2], [12.38, 0.58, 10.95], [14.27, 6.45, 6.37], [6.47, 6.73, 12.21], [9.37, 5.62, 14.44], [13.52, 0.62, 1.33]]}}, "density": {"method": "The volume that VASP's r²SCAN+rVV10 gave after the learned potential's quench.", "known_error": "It was about 4% under the measured density in 32 chalcogenide glasses and films.", "g_per_cm3": 4.26}, "thermal_conductivity": {"method": "Calculated by the harmonic theory of Allen and Feldman, in r²SCAN+rVV10 without spin, by our plane-wave PAW DFT code. That relaxed the cell's atoms again at its volume, to 0.003 eV/Å, and found its force constants by perturbation theory, at 300 eV and Γ. They were interpolated to 4×4×4 wavevectors, with the long-ranged forces of the Born charges. A mode's diffusivity sums its couplings to the others by the heat flux, and we gave that sum's delta function a Gaussian's standard deviation of 0.44 meV, which is four spacings of the lower half of the modes. The modes have Bose–Einstein statistics, and the structure is frozen at every temperature. Anharmonicity, the long free paths of sound waves, any electrons' heat and a film's interfaces are left out.", "known_error": "It usually reads low, and it failed its check on changes. For about 35 chalcogenide glasses and films at room temperature, it gave a median of about 0.75 of the measured value, and 0.6 to 1.15 for eight in ten. Most bulk selenides read about 0.7, as did Ge₂Sb₂Te₅, the best-measured film, while one laboratory's films and two Te-rich glasses mostly read high. It followed the changes among bulk Ge–Ga–Se glasses, but among like tellurides it did worse than assuming none. Other temperatures are unchecked, and many such glasses soften or crystallise below 600 K.", "cautions": ["Some of these results are doubtful; see the notes after them."], "at_300_k_w_per_m_k": 0.132, "along_x_y_and_z_at_300_k_w_per_m_k": [0.123, 0.127, 0.146], "by_temperature_w_per_m_k": {"100 K": 0.118, "150 K": 0.125, "200 K": 0.129, "250 K": 0.131, "300 K": 0.132, "400 K": 0.133, "500 K": 0.134, "600 K": 0.134}, "notes_on_the_results": {"cautions": ["In this cell, some interpolated modes away from Γ are imaginary, and are left out."]}}, "dielectric_response": {"method": "Perturbation theory in r²SCAN+rVV10 by our DFT code, on one shifted k-point, with the ions' part from the harmonic modes at Γ. One soft mode can dominate that part in a cell.", "known_error": "These weren't checked against measurements, and defect levels in a quenched cell's gap can inflate them. In 99 chalcogenide cells the electronic constant was a median 6% above that of a method in VASP, and the static one 9%. In this cell, the program warned that the k-points may be too few for this response.", "electronic_dielectric_constant": 9.13, "static_dielectric_constant": 16.3, "mean_born_charges_e": {"As": 1.84, "Ge": 2.7, "S": -1.65, "Te": 0.04}}, "notes_on_the_results": {"caution": ["Some or all of this glass's cells have partly unmixed, into domains about as wide as a cell. So the values can depend on the cell's size, and needn't be a uniform glass's. "]}, "run_times": ["r²SCAN+rVV10 relaxation, perturbation theory with a field and Allen–Feldman sums in our DFT code (101 atoms): 843 s on 16 vCPUs (AMD EPYC)."]}